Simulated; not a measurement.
{"formula": "Sc4NS3", "space_group": "Cmmm", "property": "electric field gradients and quadrupole couplings", "method": {"name": "r²SCAN", "program": "dft", "known_error": "In our tests on 74 crystals, 83 quadrupole couplings of various elements lay typically 10% from the measured ones, and within 25% four times in five, though small ones can be far off."}, "notes": ["The gradients are for atoms at rest. Vzz is the tensor's principal value of largest size. A coupling is the size of eQVzz/h, for the isotope's tabulated quadrupole moment Q (Stone, IAEA, INDC(NDS)-0833, 2021). A site's number counts its element's sites in the structure's order."], "caution": "Some of these results are doubtful; see the notes after them.", "values": {"sites": {"Sc1": {"Vzz_1e21_V_per_m2": 0.11, "asymmetry": 0.29, "Vzz_axis": "along a", "isotope": "45Sc", "quadrupole_coupling_size_MHz": 0.576, "highest_NQR_line_MHz": 0.122}, "Sc2": {"Vzz_1e21_V_per_m2": 0.65, "asymmetry": 0.65, "Vzz_axis": "along a", "isotope": "45Sc", "quadrupole_coupling_size_MHz": 3.48, "highest_NQR_line_MHz": 0.712}, "N": {"Vzz_1e21_V_per_m2": -0.69, "asymmetry": 0.51, "isotope": "14N", "quadrupole_coupling_size_MHz": 0.339, "highest_NQR_line_MHz": 0.297}, "S1": {"Vzz_1e21_V_per_m2": 1.66, "asymmetry": 0.95, "isotope": "33S", "quadrupole_coupling_size_MHz": 2.78, "highest_NQR_line_MHz": 1.58}, "S2": {"Vzz_1e21_V_per_m2": 1.72, "asymmetry": 0.85, "isotope": "33S", "quadrupole_coupling_size_MHz": 2.89, "highest_NQR_line_MHz": 1.61}}}, "structure": {"cell": {"a": 7.242, "b": 10.123, "c": 3.519}, "sites": [["Sc", "4g", 0.288, 0, 0], ["Sc", "4j", 0, 0.2765, 0.5], ["N", "2c", 0.5, 0, 0.5], ["S", "2d", 0, 0, 0.5], ["S", "4e", 0.25, 0.25, 0]], "relaxed_in": "r²SCAN", "starting_structure": "a calculated one from the Alexandria database"}, "ground_state": {"method": "r²SCAN", "program": "dft", "energy_above_hull_meV_per_atom": 71, "magnetic_order": "none"}, "notes_on_the_results": {"notes": ["At Sc1, a coarser mesh of k-points changes the gradient by 20%.", "At N, S1 and S2, a coarser mesh of k-points may change the gradient by up to a quarter, or by 0.04 × 10²¹ V/m² where it is small.", "Where the asymmetry is near 1, Vzz's sign and axis say little."]}, "run_times": {"this_property": ["r²SCAN single point with electric field gradients, 2 runs (8 atoms): 11 s (1,500 k-points) and 17 s (3,072 k-points) on 16 vCPUs (AMD EPYC)."]}}